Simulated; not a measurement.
{"formula": "GaAl4Sb5", "space_group": "Imm2", "property": "point defect", "of": {"defect": "Sb on Ga's site"}, "method": {"name": "DD-RSH-CAM supercell at one k-point, with the atoms held where r²SCAN+rVV10 left them after a search in PBEsol, and corrected for its size", "program": "Our DFT code for the hybrid's energies, with VASP 6.6.1 for the search and the defect's orbitals, our DFT code for the band gap and the permittivities, and pydefect 0.10.1 for the correction", "known_error": "This sort of defect wasn't checked systematically, but donors' levels deeper than 0.1 eV were 0.4 eV from measured ones on average, and anion vacancies' 0.2 eV. Those checks against measurement, and any on this hybrid's levels in the notes, took its energies from VASP, and weren't repeated with our DFT code's, which are used here."}, "notes": ["Charges from +2 to −2 were calculated, in a supercell of 50 atoms whose images lie 10.7 Å apart. There, at one mean-value k-point, away from Γ, VASP relaxed 17 defect structures with PBEsol, and then, with r²SCAN+rVV10, the best at each charge that the defect held. A relaxation stops, often at its first step in the second functional, once it is predicted to gain under 4 meV more in the first or 8 meV in the second, and that gain is counted. One that runs out of steps may have up to 50 meV left. The size correction (after Kumagai and Oba) uses a static permittivity of 12.2 to 12.3 by axis.", "Only the nearest neighbours are listed, so longer bonds may be left out.", "The remaining notes are on the crystal's structure and ground state.", "The gap in r²SCAN+rVV10 is typically 20 to 30% too narrow, by our tests.", "With spin–orbit coupling a gap in r²SCAN+rVV10 is usually too narrow, so it needn't be nearer the real one than the gap without."], "caution": "Some of these results are doubtful; see the notes after them.", "values": {"host_band_gap_eV": 1.64, "stable_charges": [2, 1, 0, -2], "transition_levels": [{"charges": "+2/+1", "above_valence_band_eV": 0.53, "below_conduction_band_eV": 1.11}, {"charges": "+1/0", "above_valence_band_eV": 0.91, "below_conduction_band_eV": 0.73}, {"charges": "0/-2", "above_valence_band_eV": 1.59, "below_conduction_band_eV": 0.06}]}, "structure": {"cell": {"a": 4.35, "b": 21.729, "c": 6.142}, "sites": [["Ga", "2a", 0, 0, 0], ["Al", "4d", 0, 0.1996, 0.0005], ["Al", "4d", 0, 0.4004, 0.0001], ["Sb", "2b", 0, 0.5, 0.7476], ["Sb", "4d", 0, 0.0994, 0.7503], ["Sb", "4d", 0, 0.2999, 0.7506]], "relaxed_in": "r²SCAN+rVV10", "starting_structure": "a calculated one from the Materials Project"}, "ground_state": {"method": "r²SCAN+rVV10", "program": "our DFT code", "energy_above_hull_meV_per_atom": 1, "magnetic_order": "none"}, "notes_on_the_results": {"notes": ["VASP then ran DD-RSH-CAM on five of the defect's structures and on the perfect cell, with the atoms held. Those are the states that were stable in r²SCAN or might become so, and the hybrid hasn't tested any other charge. The valence-band top is the perfect cell's highest level, moved by r²SCAN's step from its k-point to the true top, and the gap of 1.6 eV is DD-RSH-CAM's by our DFT code. These values leave out spin–orbit coupling, which narrows the ground state's gap by 0.22 eV. DD-RSH-CAM's share of exact exchange falls from 100% at short range to 9% at long range, which is the inverse of the crystal's electronic permittivity, and is half way between at 0.4 Å. Our DFT code then ran each of VASP's DD-RSH-CAM supercells again, with its own PAW files, starting from VASP's spins, and sought no other spin. The hybrid's energies and forces, the potentials for its size corrections and the perfect cell's levels are all our DFT code's. VASP's runs give only the shapes and heights of the defect's orbitals, which decide whether a state counts, and the atoms' shares of the spin.", "As the Fermi level rises through the gap, the defect's charge goes from +2 to +1, then 0, then −2. (+2/+1) lies 0.53 eV above the valence-band top and 1.11 eV below the conduction-band bottom. (+1/0) lies 0.91 eV above the valence-band top and 0.73 eV below the conduction-band bottom. (0/−2) lies 1.59 eV above the valence-band top and 0.06 eV below the conduction-band bottom. It takes more than one electron at once (negative U), and there the charge −1 lies 0.37 eV higher.", "Counting from the valence-band top, the study from r²SCAN+rVV10's energies, in HSE06's gap of 1.6 eV, has (+2/+1) at 0.42 eV; (+1/0) at 0.84 eV; (0/−2) at 1.53 eV. That puts (+2/+1) 1.18 eV, (+1/0) 0.76 eV and (0/−2) 0.07 eV below HSE06's conduction-band bottom.", "At a charge of +2, it has 4 Sb at 2.84 Å, where Ga had 4 Sb at 2.65 Å. At a charge of +1, with one unpaired electron and 83% of the atoms' spin on five Sb, it has 4 Sb at 2.88 to 2.91 Å, where Ga had 4 Sb at 2.65 Å. At a charge of 0, it has 4 Sb at 2.91 to 2.96 Å, where Ga had 4 Sb at 2.65 Å. At a charge of −2, it has 1 Ga at 2.66 Å and 2 Sb at 2.88 Å, where Ga had 4 Sb at 2.65 Å (of which 2 Sb are now 3.26 Å away), and lies 0.7 Å off the site, and one Ga atom has moved 1.2 Å towards the defect's site.", "That near the conduction-band bottom, and at so high a charge, (0/−2) may not lie in the gap at all, given the error of the correction for the cell's size."]}, "run_times": {"this_property": ["Our DFT code, r²SCAN DFPT permittivity and Born charges with their ground state (10 atoms, 64 k-points, 432-point k-mesh for the density and further k-points of its own for the field's response): 61 s on 16 vCPUs (Intel Xeon).", "Our DFT code, RPA@r²SCAN dielectric matrix at one q-point with its ground state (10 atoms, 4 k-points, 1,211 empty bands, 150 eV screening cutoff): 42 s on 16 vCPUs (AMD EPYC).", "Our DFT code, DD-RSH-CAM single point (10 atoms, 64 k-points): 2.1 min on 16 vCPUs (AMD EPYC).", "Our DFT code, DD-RSH-CAM's screened stand-in single point with band energies (10 atoms, 64 k-points, bands at 5 k-points): 3.5 min on 16 vCPUs (AMD EPYC).", "Our DFT code, r²SCAN single point, 2 runs (10 atoms): 7 s (36 k-points) and 18 s (200 k-points) on 4 vCPUs (Intel Xeon).", "Our DFT code, r²SCAN single point with band energies, 4 runs (10 atoms): from 9 s (36 k-points, bands at 10 k-points) to 20 s (36 k-points, bands at 62 k-points) on 4 vCPUs, summing to 60 s.", "Our DFT code, HSE06 single point with band energies (10 atoms, 64 k-points, bands at 3 k-points): 2.0 min on 16 vCPUs (AMD EPYC).", "Our DFT code, r²SCAN DFPT Γ-point phonons, permittivity and Born charges with their ground state (10 atoms, 64 k-points, 432-point k-mesh for the density and further k-points of its own for the field's response): 2.0 min on 16 vCPUs (AMD EPYC).", "pydefect, finite-size charge corrections, 24 runs: 2 to 4 s each on 4 vCPUs, summing to 54 s.", "Our DFT code, DD-RSH-CAM single point of a supercell, 6 runs (50 atoms, 1 k-point): from 90 s to 3.7 min (spin-polarised) on 4 vCPUs (Intel Xeon), summing to 15 min.", "Its runs, timed or not, include those on the perfect crystal, and the semilocal search for the defect's structures."]}}